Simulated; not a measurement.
{"formula": "MnSn2(BO3)2", "space_group": "C2/m", "property": "altermagnetism and spin splitting", "method": {"name": "r²SCAN+U+rVV10 (U = 1.7 eV on Mn)", "program": "dft", "known_error": "Its classing of a given order agreed with a second analysis for all 137 antiferromagnets in our tests, so it is as sure as the calculated order and structure."}, "notes": ["These values belong to the calculated collinear order, which may well not be the real one, and another order would have others.", "In the calculated order, spins are opposed in half of the Mn–Mn pairs at 5.00 Å and in all at 5.68 Å. The real crystal's pattern can be another.", "The values leave out spin–orbit coupling.", "The remaining notes are on the crystal's structure and ground state.", "In our tests on oxides of divalent Mn or Ni, the gap in r²SCAN with a U was mostly too narrow, by up to 1.8 eV.", "r²SCAN+U+rVV10 can choose the wrong magnetic order, or give one to a crystal that really has none."], "caution": "The crystal's structure or ground state is in some doubt; see the notes after the results.", "values": {"is_altermagnet": false, "largest_spin_moment_within_a_sphere_μB": 4.25}, "structure": {"cell": {"a": 8.235, "b": 5.677, "c": 6.223, "beta": 96.29}, "sites": [["Mn", "2a", 0, 0, 0], ["Sn", "4i", 0.2966, 0, 0.6755], ["B", "4i", 0.4001, 0, 0.156], ["O", "4i", 0.2617, 0, 0.0133], ["O", "8j", -0.0186, 0.2952, 0.2271]], "relaxed_in": "r²SCAN+U+rVV10 (U = 1.7 eV on Mn)", "starting_structure": "a calculated one from the Alexandria database"}, "ground_state": {"method": "r²SCAN+U+rVV10", "program": "dft", "energy_above_hull_meV_per_atom": 156, "magnetic_order": "antiferromagnetic"}, "notes_on_the_results": {"notes": ["It isn't an altermagnet, since a translation takes one spin's atoms to the other's, which makes the two spins' bands the same at every k-point. None of the orders that were searched is one.", "The remaining notes are on the crystal's structure and ground state.", "The crystal's relaxation moved far from the starting structure."]}}